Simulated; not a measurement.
{"formula": "MgMn6GaGe5", "space_group": "Cm", "property": "relaxed structure and formation energy", "method": {"name": "r²SCAN", "program": "dft", "known_error": "On magnetic metals in our tests, it missed measured formation enthalpies by 0.08 eV per atom and volumes by 2% on average. Its competing phases and elements may have used any of our builds. Put on one zero, their energies agreed within 0.13 meV per atom in nine of ten, but about one magnetic run in fifty ended in another state."}, "notes": ["A learned potential took the relaxation's first steps, and DFT finished it. No distortion of lower symmetry was looked for, except any that an order of spins or orbitals brings, so the crystal may be unstable against one.", "The hull is built from a list of measured and predicted phases of these elements, in the same method. Most of those were relaxed by a learned potential and then loosely by DFT, which in a few left the potential's cell as it was.", "In our tests the cohesive energies of 22 transition metals missed by 0.4 eV per atom on average, and a compound carries its elements' errors in proportion.", "The states at the Fermi level are averaged over about 0.1 eV.", "A label such as Mn1 counts that element's sites, in the structure's order.", "Our list of phases has no other structure of this formula, so none was compared.", "r²SCAN can give a metal moments that are too large, or that the real one lacks, and can choose the wrong order.", "r²SCAN's large moments on Mn made several metals' volumes over 5% too large in our tests."], "structure": {"cell": {"a": 9.148, "b": 5.299, "c": 8.093, "beta": 90}, "sites": [["Mg", "2a", 0, 0, 0], ["Mn", "2a", 0.4988, 0, 0.2406], ["Mn", "2a", 0.4991, 0, 0.7278], ["Mn", "4b", 0.2504, 0.2485, 0.231], ["Mn", "4b", 0.2509, 0.2488, 0.7394], ["Ga", "2a", 0.0043, 0, 0.3365], ["Ge", "2a", 0.0054, 0, 0.6564], ["Ge", "2a", 0.3199, 0, 0.4824], ["Ge", "2a", 0.3359, 0, 0.987], ["Ge", "2a", 0.6609, 0, 0.9877], ["Ge", "2a", 0.6736, 0, 0.4809]], "relaxed_in": "r²SCAN", "before_relaxation": {"source": "a calculated one, made by putting other elements into a structure from the Materials Project or the Crystallography Open Database and relaxing it with the learned potential PET-OMat", "space_group": "P6mm", "cell": {"a": 5.165, "c": 8.057}, "sites": [["Mg", "1a", 0, 0, 0], ["Mn", "3c", 0.5, 0, 0.2371], ["Mn", "3c", 0.5, 0, 0.7394], ["Ga", "1a", 0, 0, 0.3301], ["Ge", "1a", 0, 0, 0.6616], ["Ge", "2b", "1/3", "2/3", 0.4857], ["Ge", "2b", "1/3", "2/3", 0.9896]]}}, "values": {"formation_energy_eV_per_atom": -0.137, "energy_above_hull_meV_per_atom": 64, "cohesive_energy_eV_per_atom": 3.47, "band_gap_eV": 0.0, "states_at_fermi_level_per_eV_per_atom": 0.33, "unenhanced_sommerfeld_coefficient_mJ_per_K2_per_mol_of_atoms": 0.79, "density_g_per_cm3": 6.66, "volume_Å3_per_atom": 15.09, "magnetic_order": "antiferromagnetic", "kind_of_order_is_decided_in_this_method": true, "net_moment_μB_per_formula_unit": 0.0, "dimensions_of_bonding": 3, "is_polar": true, "nearest_neighbours_Å": {"Mn–Ge": 2.5, "Ga–Ge": 2.59, "Mg–Ga": 2.72}, "neighbours": {"Mg": "1 Ga at 2.72 Å, 7 Ge at 2.78 to 3.10 Å and 12 Mn at 3.24 to 3.45 Å", "Mn1": "4 Ge at 2.52 to 2.55 Å, 4 Mn (2 at 2.63 and 2 at 2.66 Å) and 2 Ga at 2.76 Å", "Mn2 and Mn4": "6 Ge at 2.52 to 2.77 Å and 4 Mn at 2.63 to 2.66 Å", "Mn3": "4 Ge (1 at 2.50, 2 at 2.51 and 1 at 2.52 Å), 4 Mn (2 at 2.63, 1 at 2.66 and 1 at 2.67 Å), 2 Ga at 2.74 and 2.81 Å and 2 Mg at 3.24 Å", "Ga": "7 Ge (1 at 2.59 and 6 at 3.12 to 3.36 Å), 1 Mg at 2.72 Å and 6 Mn (2 at 2.74, 2 at 2.76 and 2 at 2.81 Å)", "Ge1": "1 Ga at 2.59 Å, 6 Mn (2 at 2.69, 2 at 2.71 and 2 at 2.77 Å) and 1 Mg at 2.78 Å", "Ge2": "6 Mn at 2.51 to 2.58 Å, 2 Ge at 2.97 Å and 1 Ga at 3.12 Å", "Ge3": "6 Mn at 2.50 to 2.57 Å, 1 Ge at 2.97 Å and 3 Mg (2 at 3.05 and 1 at 3.07 Å)", "Ge4": "6 Mn at 2.51 to 2.57 Å, 3 Ge (1 at 2.97 and 2 at 3.10 Å) and 3 Mg (2 at 3.03 and 1 at 3.10 Å)", "Ge5": "6 Mn (3 at 2.52, 1 at 2.56 and 2 at 2.58 Å), 3 Ge (2 at 2.97 and 1 at 3.24 Å) and 3 Ga (1 at 3.24 and 2 at 3.28 Å)"}, "lowest_mixture_of_other_formulas": [{"formula": "Mn5Ge3", "space_group": "P6_3/mcm", "share_of_atoms": 0.492, "formation_energy_eV_per_atom": -0.193, "structure_is_from": "the Materials Project"}, {"formula": "MgMnGe", "space_group": "P4/nmm", "share_of_atoms": 0.231, "formation_energy_eV_per_atom": -0.302, "structure_is_from": "the Materials Project"}, {"formula": "MnGa", "space_group": "P4/mmm", "share_of_atoms": 0.154, "formation_energy_eV_per_atom": -0.236, "structure_is_from": "the Materials Project"}, {"formula": "Ge", "share_of_atoms": 0.123}], "energy_above_that_mixture_meV_per_atom": 64}, "notes_on_the_results": {"notes": ["The crystal's structure is within 0.1 Å of space group Cmm2.", "The crystal's relaxation began in space group P6mm with 13 atoms in the primitive cell, and didn't keep that symmetry.", "The formation energy is relative to hcp Mg, antiferromagnetic δ-Mn (lower in r²SCAN than its usual form), α-Ga and diamond Ge."]}, "run_times": {"relaxation_and_ground_state": ["The learned potential PET-OMat, first guess at the structure, which DFT may not use (13 atoms): 12 s on 4 vCPUs (AMD EPYC).", "r²SCAN single point, 11 runs (13 atoms): from 14 s (320 k-points, light settings) to 43 s (384 k-points, spin-polarised, light settings) on 4 vCPUs (AMD EPYC), summing to 5.2 min.", "r²SCAN single point, 22 runs (spin-polarised): from 14 s (13 atoms, 8×8×8 k-mesh, light settings) to 98 s (26 atoms, 300 k-points) on 16 vCPUs (AMD EPYC), summing to 10 min.", "r²SCAN relaxation, 5 runs (spin-polarised): from 21 s (13 atoms, 245 k-points, 7 steps) to 71 s (26 atoms, 108 k-points, 6 steps) on 16 vCPUs (AMD EPYC), summing to 3.1 min.", "r²SCAN single point with band energies (26 atoms, 300 k-points, bands at 154 k-points, spin-polarised): 3.0 min on 16 vCPUs (AMD EPYC).", "Together these used 4.8 vCPU-hours."]}}